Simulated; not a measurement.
{"property": "binding of a point defect to a dislocation", "host": "GaAs", "host_structure": "zinc-blende", "dislocation": "perfect 60° dislocation", "burgers_vector": "1/2⟨110⟩, 4.01 Å long", "line": "⟨110⟩", "glide_plane": "{111}", "core": "As core", "form": "glide set, with a 5/7 ring and a single period (rings as seen along the line)", "defect": "Cu in place of Ga", "series": ["Substitutes for Ga, and its vacancy, at the perfect 60° dislocation (As core) in GaAs, by defect", "Cu in place of Ga at the dislocations of GaAs, by dislocation"], "definition": "The defect's energy in the perfect crystal less that at its best place found at the core, each over the same cell without it, so that a positive value means attraction. The defect is defined by the atoms added and removed, and may take any shape. The main value has the Fermi level at the middle of each method's own gap, and on each side the charge that HSE06 makes stable there, among those found. The cores' own bands keep their filling.", "cell": "A periodic cell of 576 atoms, 16.0 Å long along the line, has two straight dislocations of opposite sign. Each lies 20 Å from the nearest other, and the cell was strained to cancel its mean stress, except along the line. They were begun undissociated, and the cell is too small for widely split partials. The two cores are chemically unlike, and can carry opposite charges, which shifts each one's electrostatic potential. One dislocation takes the defect.", "method": "Plane-wave PAW DFT in our DFT code, at 0 K, with no vibrations or spin–orbit coupling. Every run has a cutoff of 330 eV (the middle of its fade, and below the program's default for many elements), with our DFT code's larger frozen core for As, and Gaussian smearing of 0.01 eV. r²SCAN relaxed the structures, at its own lattice. The values in HSE06 and a dielectric-dependent r²SCAN hybrid (8.6% exact exchange, which is 1/ε∞ in r²SCAN) are single points on those. Each supercell's energy follows our DFT code's search for lower electronic states, magnetic ones included. The reference is a perfect supercell of 576 atoms with the same length along the line. Forces are under 0.02 eV/Å, at the k-point (¼, ¼, ¼). Charged cells have Kumagai and Oba's correction, with r²SCAN's static permittivity (a mean of 13.7), and the two cells are aligned by the potential at the atoms farthest from the cores. A charge counts only where our own test finds its carriers bound to the defect, and not spread through the cell or along a core. A carrier that only a hybrid's own relaxation would trap is missed.", "search": "At the core the learned potential PET-MAD made 55 relaxations, from unlike sites and from random leaps. At each charge of the main search another learned potential relaxed 34 starts. DFT relaxed 30 structures: the lowest of those and some sites picked for their strain or bonding, and at other charges its own lowest and some with a bond opened. The perfect crystal was searched likewise, with 9 in DFT.", "known_errors": "This kind of calculation missed its small check against measurements. In Si, r²SCAN binds neutral O 44% and neutral B 90% more strongly than measured, and neutral Au 53% more weakly, though measurements average over sites. A weaker check of sites, mostly against images of nitride alloys, passed with 9 of 10: in eight cases in GaN, AlN and diamond (four from one experiment) r²SCAN puts the solute on the observed side of the core, as its size alone would, and in GaN it picks the dislocation that gathers more Al, but not the one that gathers more Mg. Binding energies in other hosts, and the charge levels, are unchecked. In 15 repeats, a cell with 1.8 times the atoms changed r²SCAN's binding by 0.025 eV (3%) on average, and by up to 0.08 eV (20%) for a charged dopant in GaAs. In 5, a longer line changed it by 0.016 eV (1%) on average. In 29 random cases, two searches from different seeds, one twice as wide and neither with exchanges of atoms, gave main values within 0.05 eV in 25. For a vacancy and an interstitial in SiC they differed by 0.6 and 0.7 eV (19 and 66%). In 6 cases the energy at some charge differed by over 0.1 eV, so the other charges and the levels are less sure. On 67 bindings in 14 semiconductors, r²SCAN in VASP differed by 0.024 eV (2%) on average, and at most by 0.18 eV (43%), for Cu in InP. That leaves out five in which VASP ended in another spin state, and those in which it gave no value. In 58 tests of r²SCAN, PBEsol and RPBE on small cells, these settings gave forces within 0.5% of those at 600 eV with the default cores.", "charge": {"at_the_core": 0, "in_the_perfect_crystal": -2}, "binding_energy_eV": {"r²SCAN": 0.71, "HSE06": 0.82, "dielectric-dependent r²SCAN hybrid": 0.74}, "agreement": "All find attraction. They span 0.11 eV, or 15% of their mean size.", "by_charge": {"+3": {"r²SCAN at the core": "not calculated", "r²SCAN in the perfect crystal": "leaves holes in a band"}, "+2": {"r²SCAN at the core": "4 As at 2.33–2.46 Å, 0.0 μB, but not stable while the clean core is neutral, so the core itself may hold these carriers", "r²SCAN in the perfect crystal": "4 As at 2.35–2.38 Å, 0.0 μB, and metastable, as freeing carriers to a band gains 0.09 eV"}, "+1": {"r²SCAN at the core": "4 As at 2.33–2.47 Å, 1.0 μB, but not stable while the clean core is neutral, so the core itself may hold these carriers", "r²SCAN in the perfect crystal": "4 As at 2.36–2.38 Å, 1.0 μB"}, "0": {"r²SCAN at the core": "4 As at 2.36–2.43 Å, 0.0 μB", "r²SCAN in the perfect crystal": "4 As at 2.36–2.37 Å, 0.0 μB", "binding_eV": {"r²SCAN": 1.14, "HSE06": 1.58}}, "−1": {"r²SCAN at the core": "4 As at 2.39–2.43 Å, 1.0 μB", "r²SCAN in the perfect crystal": "4 As at 2.36–2.37 Å, 1.0 μB", "binding_eV": {"r²SCAN": 0.46}}, "−2": {"r²SCAN at the core": "4 As at 2.40–2.52 Å, 0.0 μB", "r²SCAN in the perfect crystal": "4 As at 2.35 Å, 0.0 μB", "binding_eV": {"r²SCAN": 0.37, "HSE06": 0.42}}}, "charge_levels": {"about": "Transitions between the charges that count, in eV above the perfect crystal's valence edge, so with no shallow, hydrogen-like ones. HSE06 has only the charges that r²SCAN makes stable in or near its gap, at the core or in the crystal. The core's are given only within the window in which the clean core stays neutral, as judged by the clean array's bands and by opening or forming a bond to trap two carriers, with like trials of one. Here it's narrowed by a deeper trap, which separate runs found by relaxing a guest's charged form without the guest.", "r²SCAN": {"crystal's_gap": 0.96, "in_the_perfect_crystal": {"+1/0": 0.01, "0/−1": 0.12, "−1/−2": 0.4}, "window": [0.16, 0.72], "at_the_core": {"0/−2": 0.65}, "binding_eV_with_the_Fermi_level_at_the_window's_ends": [1.1, 0.37]}, "HSE06": {"crystal's_gap": 1.36, "in_the_perfect_crystal": {"0/−1": 0.12, "−1/−2": 0.49}, "window": [0.39, 1.08], "at_the_core": {"0/−2": 0.88}, "binding_eV_with_the_Fermi_level_at_the_window's_ends": [1.31, 0.42]}}, "by_place": {"about": "r²SCAN's binding at each unlike place that it relaxed, with the charge 0 there and in the perfect crystal. It leaves out 3 where the defect didn't hold that charge or the other dislocation changed, which may be lower.", "columns": ["x from the core's middle (Å)", "y", "the clean site's volume (% over the crystal's)", "nearest atoms", "binding (eV)"], "rows": [[2.7, 0.7, 0.4, "4 As at 2.36–2.43 Å", 1.14], [-2.4, 0.8, -1.8, "3 As at 2.35–2.41 Å", 0.99], [1.1, -2.8, -6.3, "4 As at 2.31–2.48 Å", 0.68], [4.4, -2.6, -2.3, "4 As at 2.35–2.41 Å", 0.67], [-2.1, -2.8, -5.0, "4 As at 2.32–2.37 Å", 0.58], [1.1, -2.8, -6.3, "4 As at 2.32–2.34 Å", 0.44], [-8.6, 10.6, 0.2, "4 As at 2.36–2.37 Å", 0.16, "between the dislocations"]]}, "structures_in_r²SCAN": {"about": "Of the main states. Atoms are given in Å from the guest, with z along the line, and at the core y normal to {111}. The crystal's nearest neighbours are 2.45 Å apart. A Löwdin charge depends on its basis, and suits only a comparison of the two places.", "clean_core": {"period_ang": 4.01, "in_8.02_ang_of_line": {"rings_of_3_4_5_or_7_atoms": {"5": 2, "7": 6}, "atoms_without_their_four_usual_neighbours": {"As bonded to 1 As and 2 Ga": 2, "As bonded to 1 As and 3 Ga": 2}}, "shortest_and_longest_bonds_ang": {"Ga–As": [2.38, 2.63], "As–As": [2.46, 2.46]}, "least_and_greatest_bond_angle_deg": [83, 137]}, "at_the_core": {"ang_from_the_core's_middle": 2.8, "side": "away from the extra half-plane (stretched)", "clean_site's_Voronoi_volume_percent_over_the_crystal's": 0.4, "clean_site's_neighbours": {"As": 4}, "electron's_potential_energy_at_the_clean_site_over_the_far_atoms'_eV": 0.18, "nearest_atoms": "4 As at 2.36–2.43 Å", "ang_off_its_site": 0.3, "host_atoms_that_moved_over_0.3_bonds": 1, "Lowdin_charge_e": 0.73, "moment_added_to_the_cell_muB": 0.0, "atoms": ["Cu 0.00 0.00 0.00", "As 1.16 -0.89 -1.84", "As -0.65 2.27 -0.24", "As 1.10 -0.93 1.93", "As -2.07 -1.08 -0.68", "Ga 1.64 3.24 -0.17", "Ga -1.68 -3.36 0.48", "Ga -0.08 -0.14 3.86", "Ga 3.39 -0.02 -1.93", "Ga 3.33 -0.02 2.07", "Ga 0.05 -0.10 -3.94", "Ga -1.88 3.13 1.66", "Ga 1.69 -3.29 -1.59", "As -2.02 -1.29 -3.26", "As 2.95 2.44 1.86", "Ga -1.90 3.08 -2.25", "As 2.95 2.44 -2.12", "Ga 1.63 -3.27 2.45"]}, "in_the_perfect_crystal": {"nearest_atoms": "4 As at 2.35 Å", "ang_off_its_site": 0.0, "host_atoms_that_moved_over_0.3_bonds": 0, "Lowdin_charge_e": 0.74, "moment_added_to_the_cell_muB": 0.0, "charge_correction_eV": 0.22, "atoms": ["Cu 0.00 0.00 0.00", "As 1.11 -0.79 -1.92", "As 1.11 -0.79 1.92", "As 0.00 2.35 0.00", "As -2.22 -0.78 0.00", "Ga 2.24 3.26 0.00", "Ga -3.45 -0.03 -1.94", "Ga -1.12 3.26 1.94", "Ga -1.12 3.26 -1.94", "Ga -3.45 -0.03 1.94", "Ga -2.33 -3.20 0.00", "Ga 0.05 -0.03 3.96", "Ga 0.05 -0.03 -3.96", "Ga 3.41 -0.03 2.02", "Ga 3.41 -0.03 -2.02", "Ga 1.17 -3.20 -2.02", "Ga 1.17 -3.20 2.02"]}}, "run_times": ["r²SCAN relaxation of the host alone in the dipole's cell, with a search for lower electronic states, in our DFT code (576 atoms): 45 s on one H200.", "a search of a defect's sites and shapes, with the learned potential PET-MAD, 2 runs (576 atoms): 145 to 187 s each on 16 vCPUs (AMD EPYC, Intel Xeon).", "r²SCAN relaxation of the defect in the dipole's cell, with a search for lower electronic states, in our DFT code, 30 runs (576 atoms): 68 to 220 s each on one H100.", "relaxations with a learned potential, and not DFT, 11 runs (576 atoms): 3 to 10 s each on one shared H100.", "r²SCAN relaxation of the host after the guest has left, in the dipole's cell, with a search for lower electronic states, in our DFT code, 3 runs (576 atoms): 59 to 70 s each on one H100.", "HSE06 single point of the defect in the dipole's cell, with a search for lower electronic states, in our DFT code, 3 runs (576 atoms): 129 to 146 s each on one H100.", "HSE06 single point of the host alone in the dipole's cell, with a search for lower electronic states, in our DFT code (576 atoms): 92 s on one H200.", "r²SCAN relaxation of carriers that the clean core traps, in the dipole's cell, with a search for lower electronic states, in our DFT code (576 atoms): 54 s on one H200.", "r²SCAN relaxation of carriers that the clean core traps, in the dipole's cell, with a search for lower electronic states, in our DFT code, 7 runs (576 atoms): 51 to 119 s each on one H100.", "dielectric-dependent r²SCAN hybrid single point of the defect in the dipole's cell, with a search for lower electronic states, in our DFT code (576 atoms): 152 s on one H100.", "dielectric-dependent r²SCAN hybrid single point of the host alone in the dipole's cell, with a search for lower electronic states, in our DFT code (576 atoms): 111 s on one H200.", "r²SCAN relaxation of the host alone in the perfect supercell, with a search for lower electronic states, in our DFT code (576 atoms): 41 s on one H100.", "r²SCAN relaxation of the defect in the perfect supercell, with a search for lower electronic states, in our DFT code, 9 runs (576 atoms): 66 to 208 s each on one H100.", "HSE06 single point of the defect in the perfect supercell, with a search for lower electronic states, in our DFT code, 5 runs (576 atoms): 123 to 759 s each on one H100.", "HSE06 single point of the host alone in the perfect supercell, with a search for lower electronic states, in our DFT code (576 atoms): 87 s on one H200.", "dielectric-dependent r²SCAN hybrid single point of the defect in the perfect supercell, with a search for lower electronic states, in our DFT code (576 atoms): 148 s on one H100.", "dielectric-dependent r²SCAN hybrid single point of the host alone in the perfect supercell, with a search for lower electronic states, in our DFT code (576 atoms): 114 s on one H200."]}